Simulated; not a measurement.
{"formula": "AuTeCl", "space_group": "P2_1/c", "property": "one free layer's structure and bands, and the energy to peel it off the crystal", "method": {"name": "r²SCAN+rVV10, with HSE06 for the gap that is marked so", "program": "dft", "known_error": "In our tests its exfoliation energies lay within the wide scatter of measurements for three crystals and 35% under the one measurement for a fourth, the gaps of 11 monolayers were on average a fifth narrower than tunnelling spectra give on a substrate (which itself narrows them), and the ionisation energies of three dichalcogenides were within 0.15 eV of the usual values on a substrate, so that with the narrow gaps their affinities came out 0.4 to 0.6 eV too large, while wide-gap BN's ionisation energy was 1.5 eV too small. Those tests were all without HSE06."}, "notes": ["X lies along the layer's a, and Y along its b.", "Here k is in the reciprocal vectors of the layer's cell.", "The layer's other figures leave out spin–orbit coupling.", "The shortest contact between the crystal's layers is Cl–Cl.", "The layer was relaxed with about 14 Å of vacuum between its images, keeping its symmetry, and wasn't tested for distortions or unstable vibrations. Its cell is converged to about 0.3% by its stress, with any steps made between relaxations in fixed cells.", "The space group and the ground state are the bulk crystal's, as are the sizes of the errors in the later notes, though their warnings about the method hold for the layer too."], "caution": "Some of these results are doubtful; see the notes after them.", "values": {"exfoliation_energy_meV_per_Å2": 20.3, "exfoliation_energy_meV_per_atom": 90, "layer_band_gap_eV": 1.67, "layer_gap_is_direct": null, "layer_least_direct_gap_eV": 1.71, "layer_least_direct_gap_at": "a point 0.8 of the way from Γ to Y", "layer_band_gap_hse06_eV": 2.1, "layer_band_gap_with_spin_orbit_eV": 1.63, "layer_ionisation_energy_eV": 6.66, "layer_electron_affinity_eV": 4.99, "layer_magnetic_order": "none", "layer_thickness_between_outermost_nuclei_Å": 3.83, "layer_strain_when_freed_percent": {"least": -1.7, "greatest": 1.1}, "layer_spacing_in_the_crystal_Å": 6.05, "shortest_contact_between_layers_Å": 3.32}, "structure": {"free_layer": {"layer_group_in_its_standard_setting": "p2_1/b11", "cell": {"a": 7.03, "b": 7.531, "gamma": 90.0}, "columns": ["element", "x", "y", "height_Å"], "atoms": [["Au", 0.2478, 0.132, -0.194], ["Au", 0.7478, 0.368, -0.194], ["Au", 0.2522, 0.632, 0.194], ["Au", 0.7522, 0.868, 0.194], ["Te", 0.0573, 0.8671, -1.291], ["Te", 0.5573, 0.6329, -1.291], ["Te", 0.4427, 0.3671, 1.291], ["Te", 0.9427, 0.1329, 1.291], ["Cl", 0.4784, 0.0946, -1.916], ["Cl", 0.9784, 0.4054, -1.916], ["Cl", 0.0216, 0.5946, 1.916], ["Cl", 0.5216, 0.9054, 1.916]], "relaxed_in": "r²SCAN+rVV10"}, "bulk_crystal": {"cell": {"a": 6.237, "b": 7.45, "c": 7.151, "beta": 104.02}, "sites": [["Au", "4e", 0.0264, 0.1344, 0.2606], ["Te", "4e", 0.2173, 0.6306, 0.9889], ["Cl", "4e", 0.3115, 0.1007, 0.0922]], "relaxed_in": "r²SCAN+rVV10", "starting_structure": "a calculated one from the Alexandria database"}}, "ground_state": {"method": "r²SCAN+rVV10", "program": "dft", "energy_above_hull_meV_per_atom": 0, "magnetic_order": "none"}, "notes_on_the_results": {"notes": ["The layer's gap comes out indirect, with its valence top at a point near k = (0.39, 0.03) and its conduction bottom at a point 0.7 of the way from Γ to Y, but by under 0.1 eV, too little for the method to settle.", "In HSE06, by the DFT code, at the same positions and without spin–orbit coupling, the layer's gap is 2.10 eV, direct or nearly so. The crystal's gap in HSE06 is 1.45 eV.", "In the DFT code's r²SCAN+rVV10, the layer's gap is 1.63 eV with spin–orbit coupling and 1.67 eV without.", "The remaining notes are on the crystal's structure and ground state.", "In our tests on compounds of Rh, Ir, Pd, Pt or Au with oxygen or a halogen, so narrow a gap in r²SCAN+rVV10 was typically 45 to 65% narrower than HSE06's, which may itself be too wide."]}, "run_times": {"this_property": ["r²SCAN+rVV10 single point, 15 runs (12 atoms): from 8 s to 52 s (both of those: 60 k-points) on 4 vCPUs, summing to 6.4 min.", "r²SCAN+rVV10 single point (12 atoms, 60 k-points): 13 s on 16 vCPUs (Intel Xeon).", "r²SCAN+rVV10 relaxation in a fixed cell, 4 runs (12 atoms, 12 k-points, cell with vacuum): from 6 s (4 steps) to 20 s (5 steps) on 16 vCPUs, summing to 50 s.", "r²SCAN+rVV10 single point with band energies, 8 runs (12 atoms, 12 k-points, cell with vacuum): from 6 s (bands at 12 k-points) to 52 s (bands at 62 k-points) on 16 vCPUs, summing to 3.0 min.", "HSE06 single point with band energies (12 atoms, 8 k-points, bands at 8 k-points, cell with vacuum): 39 s on 32 vCPUs (Intel Xeon).", "HSE06 single point with band energies (12 atoms, 48 k-points, bands at 5 k-points): 42 s on 16 vCPUs (Intel Xeon).", "r²SCAN+rVV10+SOC single point with band energies (12 atoms, 9 k-points, bands at 17 k-points, cell with vacuum): 16 s on 16 vCPUs (AMD EPYC).", "Together these used 2.1 vCPU-hours."]}}